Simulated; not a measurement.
{"material": "amorphous SiO₂/largely crystalline HfO₂ with an oxide layer of 50% Al and 50% In", "family": "dipole layers between amorphous silica and largely crystalline hafnia", "design": {"dopant": "Al", "codopant": "In", "share": 50}, "added_cations_1e14_per_cm2": {"Al": 3.63, "In": 3.63}, "method": "Learned potentials made this structure. NEP89 quenched the two films, and PET-MAD relaxed them, and then, with every mass set to 25 u, melted the middle of the stack at 5000 K, held it at 3200 K for 4.5 ps, cooled it to 1400 K in 9 ps and then to 100 K, and relaxed it. r²SCAN at 500 eV (PAW, Γ point, dipole correction) then relaxed it for up to 12 steps, towards 0.12 eV/Å. Atoms tagged 0 stayed where the potentials put them, and those tagged 2 moved as one body. The undoped stacks' and crystalline oxides' values were calculated beforehand in the DFT code, with the same PAW files. A threshold shift is the vacuum step of a blank, which is the same stack with a layer of HfO₂, less this stack's.", "check_against_measurements": "This method missed its check: for six elements, differences between mean shifts were 0.32 V off, where 0.25 was allowed and predicting no change gives 0.44. That supports a large change's direction, and not its size. The other quantities are unchecked. Measured with Al alone, in other stacks: +40 mV for each 10¹⁴/cm² (Suarez-Segovia et al., IEEE Electron Device Letters), and +0.12 V for 0.56 nm of its oxide (Zheng et al., IEEE Transactions on Electron Devices, 2022). No measured shift was compared for In.", "limits": "There is no silicon channel, gate metal or fixed charge, and the layer was put at the interface by hand. The potentials have no explicit long-range electrostatics. PET-MAD's energies favour large dipoles more than r²SCAN's do, so it probably exaggerates differences between layers. The slab's free faces can set its gap. The melt's height is fixed by an assumed volume for each oxide, which the added thickness mostly repeats.", "note": "This is one small glass. Its step scatters from glass to glass by 0.6 to 1.2 V, depending on the layer, so only the mean of many is a prediction. A state's shares are as the DFT code divides it among the atoms, and another division would give other shares.", "zero_of_the_shifts": "The blank only adds HfO₂ to HfO₂, which should shift nothing, yet its vacuum step lies 0.26 ± 0.05 V from that of the stack with no layer, for an unknown cause. So the zero of these shifts is unsure by about that much, and those from the blank were mostly more negative than the measured ones.", "threshold_shift_of_all_cells_V": {"mean": 0.037, "standard_error": 0.075, "cells": 128, "mean_from_the_stack_with_no_layer": 0.302}, "r2SCAN": {"vacuum_step_hafnia_less_silica_eV": -1.477, "slab_gap_eV": 3.517, "highest_filled_state_shares": {"Si": 0.0, "O": 0.95, "Hf": 0.05, "Al": 0.0, "In": 0.0}, "lowest_empty_state_shares": {"Si": 0.01, "O": 0.57, "Hf": 0.14, "Al": 0.03, "In": 0.26}, "threshold_shift_V": 0.21, "largest_force_left_eV_per_angstrom": 0.087, "dopants": {"Al": {"effective_coordination_number": 3.94, "oxygen_bond_angstrom": 1.774, "share_of_its_oxygens_on_Si": 0.15, "share_of_its_oxygens_on_Hf": 0.62}, "In": {"effective_coordination_number": 4.25, "oxygen_bond_angstrom": 2.093, "share_of_its_oxygens_on_Si": 0.06, "share_of_its_oxygens_on_Hf": 0.78}}, "Si_O_Si_bridges": 46, "oxygens_on_one_Si": 4, "O_O_bonds": 0}, "structure_from_the_learned_potentials": {"cell_angstrom": [10.5, 10.5, 29.0], "elements": "Si O Si O O O O O O Si O O Si O O O Si O O O Si O O O Si O O O O O Si O Si Si Si Si Si Si O O O O O Si Si O O O Si O O Si O Si Si O O Si O Si O O O O Si O O O O O Si O O O O Hf O O O O Hf O O Hf O Hf Hf O O O O O Hf O Hf O Hf O Hf Hf Hf O Hf O Hf O Hf O Hf O O Hf O O Hf O Hf O O O O O O Hf Hf Hf Hf O O O O Hf O O O O O O O O O Hf O O Al O O In O O O Al O O Al In O In In O O Al O O", "tags": "11010110011110111000000011111010111100011100100100101001100110111001000112222112122212121111211211121212221122211211221112111221122222221111221211111111111111111111", "positions_angstrom": [[9.684, 3.846, 12.738], [8.586, 2.693, 12.964], [9.562, 9.841, 6.584], [9.272, 5.14, 11.886], [8.583, 8.67, 5.976], [0.395, 2.901, 12.207], [2.984, 2.255, 11.756], [3.155, 3.699, 8.14], [9.185, 4.072, 5.88], [2.412, 6.247, 11.15], [3.197, 0.704, 9.696], [1.097, 7.086, 10.712], [7.958, 8.223, 9.707], [2.905, 9.26, 7.872], [3.81, 8.672, 10.152], [5.774, 3.591, 10.099], [2.777, 9.672, 9.38], [1.441, 1.63, 7.575], [7.373, 2.01, 6.059], [2.531, 6.176, 7.589], [7.741, 3.559, 6.511], [5.068, 5.57, 7.869], [2.299, 7.861, 5.649], [6.284, 1.317, 8.331], [3.645, 0.876, 11.244], [1.353, 3.063, 9.877], [10.348, 9.096, 12.092], [4.378, 4.459, 12.488], [7.374, 0.34, 12.541], [8.574, 0.166, 7.601], [6.328, 10.012, 11.592], [7.752, 3.458, 8.166], [3.897, 8.65, 11.782], [6.843, 2.609, 9.262], [5.708, 4.027, 11.725], [7.485, 1.91, 12.114], [7.122, 0.737, 7.074], [2.515, 6.272, 5.972], [0.587, 4.054, 7.595], [5.252, 0.673, 11.165], [6.122, 2.67, 12.522], [3.394, 5.738, 9.955], [2.121, 0.061, 5.671], [1.067, 1.28, 6.006], [7.998, 6.187, 12.041], [4.037, 5.784, 5.495], [10.129, 0.573, 5.672], [1.288, 9.573, 9.943], [3.575, 5.255, 8.424], [0.416, 9.106, 7.096], [10.127, 4.344, 14.232], [7.108, 8.424, 6.675], [10.421, 1.336, 14.844], [5.492, 5.781, 6.309], [1.964, 9.177, 6.546], [7.166, 9.48, 10.342], [6.454, 8.986, 14.879], [1.657, 3.068, 8.311], [7.347, 8.009, 8.235], [1.749, 3.28, 11.418], [7.747, 6.935, 10.64], [6.373, 9.893, 6.516], [3.227, 7.237, 12.194], [1.927, 4.848, 11.826], [0.304, 8.531, 10.669], [0.985, 2.749, 5.297], [1.237, 5.369, 5.424], [7.766, 2.051, 10.501], [6.233, 7.219, 6.043], [6.572, 4.59, 5.983], [0.334, 4.105, 5.994], [3.108, 5.99, 14.928], [3.153, 10.091, 12.177], [2.369, 8.075, 21.882], [0.606, 3.142, 23.698], [4.118, 6.961, 22.169], [5.863, 5.555, 21.683], [7.64, 1.268, 16.475], [4.229, 1.536, 20.03], [7.622, 0.335, 23.634], [4.404, 7.867, 18.432], [4.114, 3.146, 23.696], [0.612, 0.333, 23.64], [4.111, 1.71, 22.171], [10.085, 0.847, 17.519], [0.618, 6.959, 22.176], [9.217, 4.83, 19.748], [7.609, 3.144, 23.693], [9.272, 5.941, 18.063], [7.502, 4.086, 20.281], [8.187, 7.056, 16.07], [2.184, 3.084, 14.275], [9.36, 4.294, 23.271], [4.014, 8.627, 16.636], [5.893, 5.022, 19.611], [2.356, 0.298, 21.686], [9.49, 5.406, 16.044], [3.894, 4.25, 19.124], [5.752, 0.213, 19.555], [2.36, 4.293, 23.271], [2.445, 7.564, 15.819], [5.861, 2.826, 21.876], [3.681, 4.244, 14.354], [4.11, 5.585, 23.637], [0.608, 1.708, 22.169], [4.124, 8.394, 23.697], [4.287, 2.742, 17.789], [6.178, 3.399, 18.209], [5.863, 4.295, 23.265], [7.617, 8.394, 23.695], [5.868, 8.078, 21.874], [2.343, 5.538, 19.603], [0.477, 3.74, 16.518], [9.361, 5.554, 21.69], [0.491, 2.583, 18.171], [4.011, 9.464, 19.602], [9.371, 9.546, 23.266], [9.371, 8.076, 21.882], [0.631, 1.447, 20.031], [1.167, 9.501, 18.994], [5.452, 8.797, 12.236], [0.622, 8.391, 23.703], [4.146, 6.617, 20.106], [2.426, 0.352, 19.565], [7.658, 7.398, 18.07], [7.613, 1.71, 22.165], [5.87, 9.543, 23.266], [7.577, 0.934, 19.879], [0.65, 6.697, 20.068], [5.865, 0.302, 21.683], [7.609, 5.587, 23.643], [7.617, 6.961, 22.17], [4.114, 0.335, 23.639], [2.359, 2.822, 21.886], [9.366, 0.301, 21.679], [2.354, 5.55, 21.687], [5.829, 6.391, 18.059], [8.202, 7.156, 13.308], [2.417, 1.785, 18.038], [9.05, 3.134, 18.497], [0.612, 5.583, 23.648], [2.369, 9.544, 23.271], [7.609, 6.596, 19.962], [9.36, 2.828, 21.877], [7.66, 2.882, 17.352], [0.539, 6.986, 16.328], [1.912, 8.969, 14.639], [0.369, 7.751, 18.28], [2.578, 6.879, 18.029], [9.16, 9.542, 15.095], [6.739, 5.194, 12.133], [9.22, 0.599, 15.993], [5.138, 0.889, 17.681], [0.804, 4.186, 19.421], [7.982, 8.212, 14.711], [0.352, 9.914, 13.852], [8.081, 4.134, 16.209], [9.477, 0.085, 19.451], [5.93, 10.147, 16.319], [9.548, 8.442, 9.651], [6.289, 9.021, 18.312], [0.623, 2.966, 14.928], [9.027, 8.772, 18.54], [4.415, 3.396, 15.978]]}, "structure_after_r2SCAN": {"cell_angstrom": [10.5, 10.5, 29.0], "elements": "Si O Si O O O O O O Si O O Si O O O Si O O O Si O O O Si O O O O O Si O Si Si Si Si Si Si O O O O O Si Si O O O Si O O Si O Si Si O O Si O Si O O O O Si O O O O O Si O O O O Hf O O O O Hf O O Hf O Hf Hf O O O O O Hf O Hf O Hf O Hf Hf Hf O Hf O Hf O Hf O Hf O O Hf O O Hf O Hf O O O O O O Hf Hf Hf Hf O O O O Hf O O O O O O O O O Hf O O Al O O In O O O Al O O Al In O In In O O Al O O", "tags": "11010110011110111000000011111010111100011100100100101001100110111001000112222112122212121111211211121212221122211211221112111221122222221111221211111111111111111111", "positions_angstrom": [[9.784, 3.509, 12.757], [8.655, 2.395, 12.987], [9.562, 9.841, 6.584], [9.374, 4.781, 11.87], [8.583, 8.67, 5.976], [0.501, 2.597, 12.2], [3.075, 2.169, 11.724], [3.155, 3.699, 8.14], [9.185, 4.072, 5.88], [2.358, 6.1, 11.148], [3.18, 0.583, 9.734], [1.035, 6.876, 10.62], [7.958, 8.055, 9.726], [2.905, 9.26, 7.872], [3.812, 8.567, 10.194], [5.792, 3.492, 10.11], [2.78, 9.556, 9.402], [1.441, 1.63, 7.575], [7.373, 2.01, 6.059], [2.531, 6.176, 7.589], [7.741, 3.559, 6.511], [5.068, 5.57, 7.869], [2.299, 7.861, 5.649], [6.284, 1.317, 8.331], [3.636, 0.738, 11.271], [1.365, 2.998, 9.872], [10.436, 8.83, 12.123], [4.433, 4.325, 12.489], [7.351, 0.16, 12.555], [8.574, 0.166, 7.601], [6.272, 9.809, 11.68], [7.752, 3.458, 8.166], [3.82, 8.516, 11.83], [6.877, 2.565, 9.265], [5.758, 3.894, 11.731], [7.501, 1.72, 12.114], [7.122, 0.737, 7.074], [2.515, 6.272, 5.972], [0.587, 4.054, 7.595], [5.232, 0.492, 11.233], [6.168, 2.533, 12.55], [3.392, 5.666, 9.97], [2.121, 0.061, 5.671], [1.067, 1.28, 6.006], [8.163, 5.902, 11.988], [4.037, 5.784, 5.495], [10.129, 0.573, 5.672], [1.298, 9.4, 9.946], [3.575, 5.255, 8.424], [0.416, 9.106, 7.096], [10.315, 3.917, 14.253], [7.108, 8.424, 6.675], [10.646, 0.848, 14.843], [5.492, 5.781, 6.309], [1.964, 9.177, 6.546], [7.066, 9.186, 10.452], [6.735, 8.431, 14.885], [1.657, 3.068, 8.311], [7.347, 8.009, 8.235], [1.797, 3.136, 11.408], [7.928, 6.685, 10.59], [6.373, 9.893, 6.516], [3.097, 7.124, 12.209], [1.916, 4.698, 11.841], [0.303, 8.354, 10.646], [0.985, 2.749, 5.297], [1.237, 5.369, 5.424], [7.771, 1.939, 10.503], [6.233, 7.219, 6.043], [6.572, 4.59, 5.983], [0.334, 4.105, 5.994], [3.392, 5.46, 15.005], [3.071, 9.971, 12.215], [2.686, 7.283, 21.937], [0.923, 2.349, 23.752], [4.435, 6.169, 22.224], [6.181, 4.762, 21.738], [7.924, 0.67, 16.517], [4.537, 0.807, 20.101], [7.94, -0.458, 23.689], [4.694, 7.166, 18.482], [4.431, 2.353, 23.75], [0.93, -0.46, 23.695], [4.429, 0.918, 22.226], [10.398, 0.174, 17.523], [0.935, 6.166, 22.23], [9.542, 4.122, 19.775], [7.927, 2.352, 23.748], [9.56, 5.285, 18.124], [7.82, 3.386, 20.287], [8.469, 6.505, 16.114], [2.381, 2.689, 14.245], [9.678, 3.502, 23.325], [4.288, 8.007, 16.721], [6.207, 4.323, 19.643], [2.674, -0.494, 21.74], [9.746, 4.846, 16.094], [4.19, 3.537, 19.153], [6.058, -0.488, 19.61], [2.677, 3.501, 23.326], [2.691, 7.022, 15.878], [6.179, 2.034, 21.93], [3.944, 3.743, 14.366], [4.428, 4.793, 23.692], [0.925, 0.916, 22.223], [4.442, 7.601, 23.752], [4.582, 2.083, 17.774], [6.466, 2.738, 18.22], [6.18, 3.503, 23.32], [7.935, 7.602, 23.75], [6.186, 7.286, 21.929], [2.664, 4.813, 19.649], [0.725, 3.132, 16.53], [9.678, 4.762, 21.745], [0.814, 1.909, 18.137], [4.338, 8.75, 19.668], [9.688, 8.754, 23.321], [9.689, 7.284, 21.937], [0.94, 0.721, 20.058], [1.557, 8.802, 18.946], [5.347, 8.654, 12.371], [0.94, 7.599, 23.758], [4.468, 5.881, 20.153], [2.75, -0.338, 19.601], [7.961, 6.749, 18.15], [7.931, 0.918, 22.219], [6.188, 8.751, 23.32], [7.878, 0.247, 19.957], [0.943, 5.941, 20.121], [6.183, -0.491, 21.738], [7.926, 4.794, 23.697], [7.935, 6.169, 22.225], [4.432, -0.458, 23.694], [2.676, 2.03, 21.94], [9.684, -0.491, 21.734], [2.672, 4.758, 21.742], [6.146, 5.72, 18.104], [8.46, 6.796, 13.279], [2.733, 1.113, 18.076], [9.369, 2.445, 18.514], [0.929, 4.791, 23.702], [2.687, 8.751, 23.326], [7.903, 5.887, 20.023], [9.677, 2.036, 21.932], [7.963, 2.265, 17.377], [0.817, 6.372, 16.39], [2.161, 8.439, 14.697], [0.676, 7.058, 18.375], [2.886, 6.169, 18.084], [9.47, 8.996, 15.125], [6.832, 5.018, 12.114], [9.494, 0.037, 16.008], [5.416, 0.224, 17.748], [1.132, 3.458, 19.438], [8.284, 7.698, 14.762], [0.658, 9.457, 13.874], [8.346, 3.562, 16.272], [9.774, -0.555, 19.472], [6.152, 9.496, 16.364], [9.522, 8.411, 9.66], [6.598, 8.348, 18.355], [0.821, 2.487, 14.883], [9.343, 8.086, 18.678], [4.633, 2.778, 15.978]]}, "run_times": ["melt and quench of 2 cells with the learned potential PET-MAD, 64 runs (164 atoms): 1,983 to 5,738 s each on 4 vCPUs (AMD EPYC, Intel Xeon).", "r²SCAN relaxation, 128 runs (164 atoms): 97 to 1,461 s each on 16 vCPUs (AMD EPYC, Intel Xeon).", "HSE06 single point, 4 runs (164 atoms): 412 to 609 s each on 16 vCPUs (AMD EPYC)."]}